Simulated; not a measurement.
{"formula": "CdRhPuO6", "space_group": "P-31c", "property": "Bader charges", "method": {"name": "r²SCAN+U (U = 1 eV on Pu), with Bader's analysis of the density", "program": "our DFT code", "known_error": "In our tests on over 100 crystals, our DFT code's and VASP's mean charges of an element differed by 0.01 e in the median, and by about 0.3 e at most, in perchlorates, where our DFT code's match a calculation with all the electrons."}, "notes": ["A Bader charge is not an oxidation state: in a salt it's usually smaller, and in an alloy it also counts how the atoms share the space.", "Our own script averages the atoms' charges, and gives any maximum of the density on a bond between two like atoms of a non-metal or metalloid to those atoms.", "The values leave out spin–orbit coupling.", "The remaining notes are on the crystal's structure and ground state.", "r²SCAN+U can choose the wrong magnetic order, or give one to a crystal that really has none."], "caution": "The crystal's structure or ground state is in some doubt; see the notes after the results.", "values": {"mean_charges_e": {"Cd": 1.45, "Rh": 1.48, "Pu": 2.68, "O": -0.94}, "mean_basin_volumes_Å3": {"Cd": 14.2, "Rh": 11.3, "Pu": 13.3, "O": 12.9}}, "structure": {"cell": {"a": 5.194, "c": 9.965}, "sites": [["Cd", "2b", 0, 0, 0], ["Rh", "2c", "1/3", "2/3", 0.25], ["Pu", "2d", "2/3", "1/3", 0.25], ["O", "12i", 0.0034, 0.3528, 0.138]], "relaxed_in": "r²SCAN+U (U = 1 eV on Pu)", "starting_structure": "a calculated one from the Alexandria database"}, "ground_state": {"method": "r²SCAN+U", "program": "our DFT code", "energy_above_hull_meV_per_atom": 125, "magnetic_order": "antiferromagnetic"}, "notes_on_the_results": {"notes": ["The remaining notes are on the crystal's structure and ground state.", "The ground state's moments on plutonium are the spins alone, without the orbital moments that spin–orbit coupling brings. The real moments on plutonium, and their order, may be quite different, or they may vanish."]}, "run_times": {"this_property": ["Our DFT code, r²SCAN+U single point with Bader charges (18 atoms, 196 k-points, spin-polarised): 61 s on 16 vCPUs (Intel Xeon)."]}}